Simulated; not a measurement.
{"formula": "Dy2HfS5", "space_group": "Pnma", "property": "phonon spectrum", "method": {"name": "harmonic phonons by finite displacements in r²SCAN", "program": "Our DFT code for the forces and phonopy 4.13 for the interpolation, with our own scripts for the force constants and sums", "known_error": "In our tests of r²SCAN on insulators without moments, the highest optical frequency at Γ, without any longitudinal shift, was typically 1.3% from the measured one (91 crystals) and the entropy at 298 K 1.2% (62), with nine in ten within about 6 and 4%, but one soft polar mode was 30% too low."}, "notes": ["The force constants are from frozen waves at 8 distinct wavevectors, on a superlattice that is at least 14 Å across.", "The LO–TO splitting is from Born charges and ε∞ found by perturbation theory in our DFT code with r²SCAN.", "The optical frequencies at Γ are without the shift of the longitudinal modes.", "The sums over the modes are given whether or not the crystal survives to each temperature, and leave out anharmonicity and thermal expansion.", "The sums also lack the part of the 4f electrons that are held in the core.", "An instability between the calculated wavevectors could be missed, as could a weak one to a uniform strain.", "The Debye temperature is that of a Debye spectrum with the same mean frequency, and can lie far from the usual one, which rests on the sound waves.", "The dispersion's lines are in the reciprocal axes of the conventional cell, and run from Γ up to the wave that doubles the primitive cell. A point with * is interpolated, which is least sure for the lowest branches, and can make a real mode imaginary. At ζ = 0 the longitudinal modes have their shift for that direction. Only the lowest and the highest modes are listed, and … stands for the rest.", "Wavevectors q are in the reciprocal axes of the conventional cell.", "Our tests of these vibrations against measurement had no crystal with a partly filled 4f shell in the core.", "The values leave out spin–orbit coupling.", "The remaining notes are on the crystal's structure and ground state.", "Dy is calculated as trivalent, with its 4f electrons held in the core, so their moment and levels are left out. Its PAW file is pslibrary's, regenerated with an added f projector that was set by agreement with VASP.", "The gap in r²SCAN is typically 20 to 30% too narrow, by our tests.", "The ground state's values with spin–orbit coupling are our DFT code's without it, plus the changes that VASP finds in r²SCAN, since our DFT code can't add it with our PAW files that hold 4f electrons in the core."], "structure": {"cell": {"a": 11.524, "b": 7.719, "c": 7.243}, "sites": [["Dy", "8d", 0.1787, 0.0026, 0.0218], ["Hf", "4c", 0.4946, 0.25, 0.0751], ["S", "4c", 0.2073, 0.25, 0.3105], ["S", "4c", 0.3188, 0.25, 0.8324], ["S", "4c", 0.4966, 0.25, 0.4473], ["S", "8d", 0.0936, 0.0358, 0.6605]], "relaxed_in": "r²SCAN", "starting_structure": "a calculated one from the Materials Project"}, "values": {"has_imaginary_modes": false, "highest_frequency_cm-1": 368, "optical_frequencies_at_gamma_cm-1": [61, 65, 66, 69, 71, 75, 77, 77, 78, 82, 83, 86, 89, 92, 95, 95, 98, 102, 103, 106, 108, 110, 111, 113, 119, 122, 125, 126, 129, 129, 139, 149, 158, 162, 174, 177, 181, 181, 183, 192, 194, 203, 206, 206, 208, 212, 214, 214, 214, 214, 221, 223, 226, 227, 227, 227, 233, 241, 243, 244, 246, 248, 253, 256, 257, 265, 267, 269, 273, 276, 279, 285, 291, 291, 299, 302, 307, 307, 309, 310, 314, 317, 317, 327, 328, 329, 340, 340, 343, 351, 359, 359, 367], "highest_longitudinal_frequency_at_gamma_cm-1": 368, "frequencies_at_zone_boundary_cm-1": {"q = (1/2, 0, 0)": [38, 38, 38, 38, 63, 63, 69, 69, 74, 74, 81, 81, 85, 85, 86, 86, 92, 92, 94, 94, 101, 101, 102, 102, 107, 107, 116, 116, 127, 127, 129, 129, 133, 133, 156, 156, 167, 167, 183, 183, 187, 187, 191, 191, 203, 203, 210, 210, 213, 213, 216, 216, 222, 222, 223, 223, 227, 227, 238, 238, 240, 240, 250, 250, 255, 255, 256, 256, 264, 264, 278, 278, 280, 280, 287, 287, 296, 296, 307, 307, 308, 308, 318, 318, 319, 319, 328, 328, 335, 335, 340, 340, 355, 355, 364, 364], "q = (0, 1/2, 0)": [54, 54, 57, 57, 67, 67, 71, 71, 78, 78, 82, 82, 87, 87, 97, 97, 97, 97, 100, 100, 105, 105, 106, 106, 112, 112, 112, 112, 118, 118, 126, 126, 132, 132, 134, 134, 172, 172, 174, 174, 181, 181, 186, 186, 207, 207, 212, 212, 215, 215, 216, 216, 226, 226, 228, 228, 229, 229, 240, 240, 242, 242, 243, 243, 249, 249, 260, 260, 272, 272, 273, 273, 281, 281, 283, 283, 288, 288, 297, 297, 316, 316, 318, 318, 325, 325, 333, 333, 337, 337, 347, 347, 357, 357, 358, 358], "q = (1/2, 1/2, 0)": [54, 54, 54, 54, 64, 64, 64, 64, 86, 86, 86, 86, 92, 92, 92, 92, 98, 98, 98, 98, 105, 105, 105, 105, 111, 111, 111, 111, 122, 122, 122, 122, 132, 132, 132, 132, 173, 173, 173, 173, 184, 184, 184, 184, 210, 210, 210, 210, 215, 215, 215, 215, 229, 229, 229, 229, 232, 232, 232, 232, 243, 243, 243, 243, 254, 254, 254, 254, 272, 272, 272, 272, 283, 283, 283, 283, 292, 292, 292, 292, 316, 316, 316, 316, 329, 329, 329, 329, 343, 343, 343, 343, 357, 357, 357, 357], "q = (0, 0, 1/2)": [55, 55, 58, 58, 65, 65, 75, 75, 78, 78, 82, 82, 83, 83, 85, 85, 88, 88, 91, 91, 96, 96, 100, 100, 100, 100, 124, 124, 129, 129, 132, 132, 139, 139, 146, 146, 169, 169, 175, 175, 182, 182, 192, 192, 203, 203, 204, 204, 206, 206, 209, 209, 223, 223, 227, 227, 231, 231, 237, 237, 240, 240, 245, 245, 253, 253, 260, 260, 260, 260, 271, 271, 283, 283, 295, 295, 303, 303, 307, 307, 309, 309, 318, 318, 319, 319, 326, 326, 329, 329, 342, 342, 356, 356, 365, 365], "q = (1/2, 0, 1/2)": [62, 62, 62, 62, 66, 66, 69, 69, 74, 74, 80, 80, 82, 82, 87, 87, 88, 88, 91, 91, 100, 100, 101, 101, 103, 103, 118, 118, 123, 123, 131, 131, 146, 146, 149, 149, 169, 169, 173, 173, 182, 182, 192, 192, 204, 204, 204, 204, 205, 205, 205, 205, 228, 228, 228, 228, 230, 230, 232, 232, 245, 245, 249, 249, 249, 249, 253, 253, 265, 265, 271, 271, 283, 283, 295, 295, 303, 303, 307, 307, 313, 313, 317, 317, 317, 317, 325, 325, 332, 332, 339, 339, 357, 357, 366, 366], "q = (0, 1/2, 1/2)": [64, 64, 67, 67, 76, 76, 78, 78, 80, 80, 82, 82, 83, 83, 85, 85, 91, 91, 94, 94, 98, 98, 102, 102, 116, 116, 123, 123, 129, 129, 129, 129, 132, 132, 133, 133, 169, 169, 175, 175, 190, 190, 190, 190, 198, 198, 203, 203, 218, 218, 218, 218, 222, 222, 224, 224, 226, 226, 229, 229, 238, 238, 243, 243, 251, 251, 258, 258, 268, 268, 272, 272, 278, 278, 286, 286, 298, 298, 305, 305, 307, 307, 314, 314, 327, 327, 328, 328, 344, 344, 346, 346, 355, 355, 358, 358], "q = (1/2, 1/2, 1/2)": [69, 69, 69, 69, 75, 75, 75, 75, 82, 82, 82, 82, 84, 84, 84, 84, 86, 86, 86, 86, 106, 106, 106, 106, 122, 122, 122, 122, 125, 125, 125, 125, 133, 133, 133, 133, 172, 172, 172, 172, 189, 189, 189, 189, 200, 200, 200, 200, 218, 218, 218, 218, 223, 223, 223, 223, 231, 231, 231, 231, 237, 237, 237, 237, 255, 255, 255, 255, 270, 270, 270, 270, 283, 283, 283, 283, 301, 301, 301, 301, 312, 312, 312, 312, 329, 329, 329, 329, 343, 343, 343, 343, 357, 357, 357, 357]}, "dispersion_cm-1": {"(ζ, 0, 0)": {"ζ = 0": [0, 0, 0, 61, 65, 66, 69, 71, 75, 77, 77, 78, 82, 83, 86, 89, 92, "…", 343, 351, 359, 360, 367], "ζ = 1/4*": [20, 20, 31, 53, 57, 68, 69, 72, 76, 78, 80, 82, 82, 84, 84, 89, "…", 343, 353, 358, 361, 367], "ζ = 1/2": [38, 38, 38, 38, 63, 63, 69, 69, 74, 74, 81, 81, 85, 85, 87, 87, 92, 92, 94, 94, 101, 101, 102, 102, 107, 107, 116, 116, 127, 127, "…", 328, 328, 335, 335, 340, 340, 355, 355, 364, 364]}, "(0, ζ, 0)": {"ζ = 0": [0, 0, 0, 61, 65, 66, 69, 71, 75, 77, 77, 78, 82, 83, 86, 89, 92, "…", 343, 351, 359, 359, 367], "ζ = 1/4*": [29, 30, 54, 65, 67, 68, 69, 72, 75, 75, 78, 80, 81, 85, 90, "…", 347, 349, 357, 359, 366], "ζ = 1/2": [54, 54, 57, 57, 67, 67, 71, 71, 78, 78, 82, 82, 87, 87, 97, 97, 97, 97, 100, 100, 105, 105, 106, 106, 112, 112, 112, 112, 118, 118, "…", 333, 333, 337, 337, 347, 347, 357, 357, 358, 358]}, "(0, 0, ζ)": {"ζ = 0": [0, 0, 0, 61, 65, 66, 69, 71, 75, 77, 77, 79, 82, 83, 86, 89, 92, "…", 345, 351, 359, 359, 368], "ζ = 1/4*": [31, 32, 53, 63, 65, 66, 67, 72, 74, 74, 75, 78, 85, 86, 87, 87, "…", 346, 351, 359, 362, 367], "ζ = 1/2": [55, 55, 58, 58, 65, 65, 75, 75, 78, 78, 82, 82, 83, 83, 85, 85, 88, 88, 91, 91, 96, 96, 100, 100, 100, 100, 124, 124, 129, 129, "…", 326, 326, 329, 329, 342, 342, 356, 356, 365, 365]}}, "density_of_states": {"bin_width_cm-1": 20, "percent_of_modes": [0, 1, 2, 8, 12, 6, 7, 2, 4, 5, 8, 9, 7, 6, 6, 7, 6, 5, 2]}, "mean_frequency_cm-1": 200, "mean_frequency_by_element_cm-1": {"Dy": 104, "Hf": 121, "S": 253}, "debye_temperature_of_the_mean_frequency_K": 383, "widest_gap_cm-1": 0, "zero_point_energy_meV_per_atom": 37.1, "vibrational_free_energy_meV_per_atom": {"50 K": 37, "100 K": 33, "200 K": 17, "298 K": -10, "600 K": -134, "1000 K": -356}, "vibrational_entropy_J_per_K_mol_atoms": {"50 K": 3.0, "100 K": 9.6, "200 K": 21.7, "298 K": 30.4, "600 K": 47.0, "1000 K": 59.5}, "isochoric_heat_capacity_J_per_K_mol_atoms": {"50 K": 6.0, "100 K": 13.6, "200 K": 20.6, "298 K": 22.8, "600 K": 24.4, "1000 K": 24.7}, "isochoric_specific_heat_at_298_K_J_per_g_K": 0.275, "mean_on_site_force_constant_N_per_m": {"Dy": 120, "Hf": 201, "S": 130}, "rms_displacement_along_one_axis_at_298_K_Å": {"Dy": 0.079, "Hf": 0.071, "S": 0.08}, "rms_displacement_along_one_axis_at_0_K_Å": {"Dy": 0.034, "Hf": 0.031, "S": 0.048}, "rms_displacement_by_axis_at_298_K_Å": {"Dy": {"a": 0.083, "b": 0.075, "c": 0.079}, "Hf": {"a": 0.074, "b": 0.07, "c": 0.07}, "S": {"a": 0.082, "b": 0.079, "c": 0.077}}}, "ground_state": {"method": "r²SCAN", "program": "our DFT code", "energy_above_hull_meV_per_atom": 5, "magnetic_order_without_4f_moments": "none"}, "notes_on_the_results": {"notes": ["The zone's boundary is listed only where a wave doubles the cell. The softest mode there has 54% of its kinetic energy on Dy, 26% on Hf and 20% on S, and moves the atoms mostly along b.", "The spectrum has no gap wider than 6 cm⁻¹."]}, "run_times": {"this_property": ["Our DFT code, r²SCAN single point, 48 runs: from 29 s (32 atoms, 64 k-points) to 4.5 min (64 atoms, 32 k-points) on 16 vCPUs, summing to 1.8 h.", "Our DFT code, r²SCAN single point, 59 runs: from 78 s (32 atoms, 64 k-points) to 23 min (64 atoms, 32 k-points) on 4 vCPUs, summing to 7.1 h.", "Our DFT code, r²SCAN single point, 13 runs: from 4 s (32 atoms, 64 k-points) to 7 s (64 atoms, 32 k-points) on one H100 GPU, summing to 75 s.", "Our DFT code, r²SCAN DFPT permittivity and Born charges with their ground state (32 atoms, 24 k-points, 144-point k-mesh for the field's response in a reduced basis): 6.2 min on 16 vCPUs (AMD EPYC 9R45).", "phonopy, phonon spectrum and thermal properties from given force constants (32 atoms): 3 s on 4 vCPUs (AMD EPYC).", "phonopy, phonon density of states from given force constants (32 atoms): 2 s on 4 vCPUs (AMD EPYC).", "phonopy, phonon dispersion from given force constants (32 atoms): 1 s on 4 vCPUs (AMD EPYC).", "Together these used 59 vCPU-hours and 75 s of an H100."]}}